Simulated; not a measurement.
{"subject": "A step of wet etching: the Ge–H bond of GeH₂(GeH₃)–H, attacked in water by water, with 3 further water molecules", "context": "The cluster is a free molecule that stands for one site of germanium, with no lattice to hold it. The etchant is met in rinses and every aqueous bath. Clusters and etchants are crossed systematically, so this needn't be a workable etch, and one step's rate isn't a film's etch rate.", "cluster_smiles": "[GeH3][GeH2:1][H:2]", "etchant_smiles": "[OH2:3]", "numbered_atoms": "1 is the centre, 2 leaves it, and 3 or an atom like it attacks. Protons on N, O, S and halogens are free to move, so the names are of the starting forms.", "total_charge": 0, "method": {"search": "A learned potential (OrbMol-v2), with a correction for the solvent that we fitted to DFT, searched at random for the complexes, intermediates and saddles, with protons passing directly or by way of the other molecules. It kept only paths on which the named etchant breaks the named bond, though a water may bind the centre too, and which leave the cluster's other bonds whole. So an attack by another of the molecules, on another bond or on a capping group may be faster. Most of that search ran on a quicker network that we taught to copy the potential, which then refined the lowest. All structures are closed shells, so no path by way of radicals, or of the solid's own electrons and holes, was searched.", "structures_and_vibrations": "B3LYP-D4 in PySCF, in a C-PCM continuum of water with SMD's radii (but at least 2 Å for metals), then converged the lowest candidates, followed each saddle downhill to both its ends by relaxations in short steps, and gave the vibrations, by differences of its forces. Its basis is def2-SVP on H to F, and def2-TZVP on heavier atoms without the main groups' f functions, with diffuse functions on N, chalcogens and halogens. Every structure, vibration and energy here is from DFT or beyond. ", "energies": "Final energies are single points by PySCF, in the def2-TZVPD basis with density fitting, in SMD's continuum of water at 25 °C, with SMD18's radii for Br and I and at least 2 Å for each metal. Elements past Kr have def2's scalar-relativistic core potentials, and there is no other relativity, no spin–orbit coupling and no counterpoise correction. The second continuum is C-PCM, with 1.2 times the van der Waals radii (1.32 Å for H, and at least 2.4 Å for metals) and no surface tensions. The values in a vacuum are on the same structures. There most ions with two or more negative charges don't bind their last electrons, which only the basis holds in. CCSD(T) is a composite estimate of its basis limit in a vacuum, with ωB97M-V's solvation energy added: Hartree–Fock in quadruple zeta, MP2's correlation extrapolated from triple and quadruple zeta (both by PySCF), and Psi4's DLPNO-CCSD(T) less its local MP2 in triple zeta, with its normal cut-offs, but for a tight one on pairs and looser ones on triples. The bases are jun-cc-pV(n+d)Z for H, B to F and Al to Cl, cc-pwCVnZ for the d block, and aug-cc-pwCVnZ less its highest diffuse shell for the heavier p block, with core potentials from Cu on. The d block's outer cores and the heavier p block's d shells are correlated, and other cores are frozen. On 14 small reactions of ours, the local approximation was 0.014 eV (0.6% of their mean size) from canonical CCSD(T) on average, and at most 0.04 eV (3%), and bound every complex a little too weakly.", "charges_and_bond_orders": "Charges, Wiberg's bond orders (both in intrinsic atomic orbitals) and frontier levels are ωB97M-V's in SMD. Atoms are numbered by their lines in that point's own structure, and angles are in degrees.", "free_energies": "A free energy adds to each method's energy the zero-point and thermal terms of a rigid rotor and harmonic oscillator, with Grimme's free-rotor entropy for soft modes, at 1 mol/L. Each state is the lowest arrangement that was found for it, with no symmetry number or entropy of conformers, so values are for one bond. Changes of conformer and of hydrogen bonds, the moves of protons away from an intermediate's centre or within the reactants' and products' complexes, and a metal's uptake of water are all taken to be fast.", "barriers_and_rates": "The barrier is the largest rise in free energy along the path, from the separate reactants, their complex, or any intermediate that is reached before that rise's top. B3LYP-D4, with estimated thermal terms, judges which minima off the path are so reached. But where such a minimum seemed deep enough to raise the barrier, and its way in lay within about 30 kJ/mol of that top, ωB97M-V at 25 °C settles it for all methods. Every method's barrier is along the path that is lowest by ωB97M-V, which needn't be its own lowest. Rates are Eyring's, with no tunnelling or recrossing. The continuum is that of pure water at 25 °C at every temperature, which is a rough stand-in for a hot or concentrated bath, and its own entropy is counted in the energy. Bringing molecules together costs a gas's entropy here, so a barrier from the separate reactants probably grows too fast with temperature, by roughly 15 kJ/mol in 100 K, and these rates give no reliable activation energy."}, "known_errors": "These calculations missed their check against measurements, in every method. On 31 measured rates of molecules in water, ωB97M-V's barriers are 13 kJ/mol (17%) off on average, which is over a hundredfold in rate. It orders 49 of 53 clearly different pairs of molecules' rates rightly, but its differences are about as far off as the measured ones are large. Against 19 etch rates of Si, Ge and their compounds, each taken as one site's barrier, it's 27 kJ/mol (30%) off, and orders only 16 of 21 clear pairs rightly, so it doesn't predict selectivities. Its 22 activation energies are 30 kJ/mol (51%) too low on average. No molecule tested an oxidation, fluoride's attack on Si, or any bond of Si or Ge but Si–O, and nothing tested HfO₂, ZrO₂, a low-k film or any III–V compound but AlN. For bonds of Ge, ωB97M-V rightly makes SiGe slower than Si in TMAH, but with a barrier 40 kJ/mol (46%) too high. That of Ge in H₂O₂ is 57 (83%) too high, which wrongly makes it slower than Si there, though it really etches far faster. In our own tests, three new searches in place of the one, with an earlier and less thorough way of following them up, moved 102 barriers by 4 kJ/mol (6%) on average, 13 of them by over 10, and by at most 26. Converging and vibrating the structures again in a triple-zeta basis on every atom moved 21 smaller cases' barriers by 1.2 kJ/mol (1.4%) on average, and by at most 4. The forces leave out the grid's response. Adding it, on a finer grid, moved 34 structures' free energies by 0.3 kJ/mol on average (0.4% of a typical barrier), and by at most 3.", "separate_reactants": {"about": "The zero of every level is the cluster alone at 1 mol/L, and the etchant together with its waters at 13.8 mol/L, which is pure water's 55.3 shared among such clusters, each in the continuum.", "cluster": {"centre": "Ge2", "centre's_charge": 0.27, "centre's_neighbours": [{"atoms": "Ge2–H6", "group": "H, which leaves", "length_ang": 1.543, "bond_order": 0.97, "charge": -0.09}, {"atoms": "Ge2–Ge1", "group": "GeH₃", "length_ang": 2.433, "bond_order": 1.0, "charge": 0.27, "angle_from_the_leaving_atom": 111}, {"atoms": "Ge2–H7", "group": "H", "length_ang": 1.543, "bond_order": 0.97, "charge": -0.09, "angle_from_the_leaving_atom": 108}, {"atoms": "Ge2–H8", "group": "H", "length_ang": 1.543, "bond_order": 0.97, "charge": -0.09, "angle_from_the_leaving_atom": 108}], "highest_filled_eV": -9.832, "lowest_empty_eV": 1.434}, "etchant_with_its_waters": {"molecules": "4 H₂O", "highest_filled_eV": -11.552}}, "mechanism": "direct: no adduct of the new group was found to lie on the path", "lowest_path_found": [{"point": "the reactants' complex", "molecules": "Ge₂H₆ + 4 H₂O", "free_energy_at_25_C_kJ_per_mol": {"ωB97M-V": 21.6, "PBE0-D3(BJ)": 20.4, "r²SCAN-D4": 21.3, "LC-ωPBE-D3(BJ)": 20.5, "ωB97M-V in C-PCM": 33.4}, "energy_without_thermal_terms_by_ωB97M-V_kJ_per_mol": -18.7, "centre": "Ge2", "centre's_charge": 0.26, "centre's_neighbours": [{"atoms": "Ge2–H3", "group": "H, which leaves", "length_ang": 1.542, "bond_order": 0.97, "charge": -0.09}, {"atoms": "Ge2–Ge1", "group": "GeH₃", "length_ang": 2.437, "bond_order": 1.0, "charge": 0.26, "angle_from_the_leaving_atom": 111}, {"atoms": "Ge2–H11", "group": "H", "length_ang": 1.543, "bond_order": 0.97, "charge": -0.08, "angle_from_the_leaving_atom": 108}, {"atoms": "Ge2–H12", "group": "H", "length_ang": 1.544, "bond_order": 0.97, "charge": -0.09, "angle_from_the_leaving_atom": 108}]}, {"point": "saddle 1", "what": "Between the two ends of its descents, Ge2–O6 forms, Ge2–H3 breaks, H13 moves from O4 to H3, H15 moves from O5 to O4, H16 moves from O7 to O5 and H19 moves from O6 to O7.", "unstable_mode_per_cm": "364i", "that_mode_mostly_changes": ["H3–H13", "Ge2–H3"], "free_energy_at_25_C_kJ_per_mol": {"ωB97M-V": 189.3, "PBE0-D3(BJ)": 177.7, "r²SCAN-D4": 167.7, "LC-ωPBE-D3(BJ)": 189.8, "ωB97M-V in C-PCM": 200.4}, "energy_without_thermal_terms_by_ωB97M-V_kJ_per_mol": 151.5, "centre": "Ge2", "centre's_charge": 0.47, "centre's_neighbours": [{"atoms": "Ge2–H3", "group": "H, which leaves", "length_ang": 1.798, "bond_order": 0.53, "charge": -0.29}, {"atoms": "Ge2–Ge1", "group": "GeH₃", "length_ang": 2.441, "bond_order": 0.96, "charge": 0.24, "angle_from_the_leaving_atom": 88}, {"atoms": "Ge2–O6", "group": "OH", "length_ang": 2.076, "bond_order": 0.38, "charge": -0.95, "hydrogen_bonds_accepted": 1, "angle_from_the_leaving_atom": 173}, {"atoms": "Ge2–H11", "group": "H", "length_ang": 1.54, "bond_order": 0.93, "charge": -0.11, "angle_from_the_leaving_atom": 89}, {"atoms": "Ge2–H12", "group": "H", "length_ang": 1.543, "bond_order": 0.93, "charge": -0.1, "angle_from_the_leaving_atom": 91}], "other_changing_bonds": [{"atoms": "H3–H13", "length_ang": 1.226, "bond_order": 0.21}, {"atoms": "O4–H13", "length_ang": 1.08, "bond_order": 0.58}, {"atoms": "O4–H15", "length_ang": 1.061, "bond_order": 0.59}, {"atoms": "O5–H15", "length_ang": 1.447, "bond_order": 0.24}]}, {"point": "the products' complex", "molecules": "Ge₂H₆O + H₂ + 3 H₂O", "free_energy_at_25_C_kJ_per_mol": {"ωB97M-V": 20.6, "PBE0-D3(BJ)": 24.7, "r²SCAN-D4": 16.8, "LC-ωPBE-D3(BJ)": 22.7, "ωB97M-V in C-PCM": 27.4}, "energy_without_thermal_terms_by_ωB97M-V_kJ_per_mol": -0.8, "centre": "Ge2", "centre's_charge": 0.69, "centre's_neighbours": [{"atoms": "Ge2–H3", "group": "H₂, which leaves", "length_ang": 3.508, "bond_order": 0, "charge": -0.0}, {"atoms": "Ge2–Ge1", "group": "GeH₃", "length_ang": 2.439, "bond_order": 0.96, "charge": 0.24}, {"atoms": "Ge2–O4", "group": "OH", "length_ang": 1.836, "bond_order": 0.73, "charge": -0.86, "hydrogen_bonds_accepted": 1}, {"atoms": "Ge2–H11", "group": "H", "length_ang": 1.539, "bond_order": 0.95, "charge": -0.09}, {"atoms": "Ge2–H12", "group": "H", "length_ang": 1.544, "bond_order": 0.93, "charge": -0.1}], "imaginary_modes_counted_as_real_per_cm": ["28i"]}], "barrier": {"at_25_C_kJ_per_mol": {"ωB97M-V": 189.3, "PBE0-D3(BJ)": 177.7, "r²SCAN-D4": 167.7, "LC-ωPBE-D3(BJ)": 189.8, "ωB97M-V in C-PCM": 200.4}, "range_over_the_methods_kJ_per_mol": 32.7, "that_range_as_percent_of_ωB97M-V's_barrier": 17, "by_ωB97M-V_it_runs": "from the separate reactants to saddle 1", "its_parts_by_ωB97M-V_kJ_per_mol": {"energy_in_a_vacuum": 186.5, "the_continuum": -35.1, "zero_point_energy": -6.2, "thermal_enthalpy": -2.8, "minus_T_times_entropy": 46.9}, "the_same_rise_by_the_structures'_B3LYP-D4_kJ_per_mol": 190.2}, "rates": [{"celsius": 25, "barrier_by_ωB97M-V_kJ_per_mol": 189.3, "log10_of_the_rate_per_second_in_pure_water": {"ωB97M-V": -20.4, "PBE0-D3(BJ)": -18.3, "r²SCAN-D4": -16.6, "LC-ωPBE-D3(BJ)": -20.5, "ωB97M-V in C-PCM": -22.3}}, {"celsius": 80, "barrier_by_ωB97M-V_kJ_per_mol": 198.5, "log10_of_the_rate_per_second_in_pure_water": {"ωB97M-V": -16.5, "PBE0-D3(BJ)": -14.8, "r²SCAN-D4": -13.3, "LC-ωPBE-D3(BJ)": -16.6, "ωB97M-V in C-PCM": -18.1}}, {"celsius": 160, "barrier_by_ωB97M-V_kJ_per_mol": 211.9, "log10_of_the_rate_per_second_in_pure_water": {"ωB97M-V": -12.6, "PBE0-D3(BJ)": -11.2, "r²SCAN-D4": -10.0, "LC-ωPBE-D3(BJ)": -12.7, "ωB97M-V in C-PCM": -13.9}}], "net_reaction": {"about": "That bond's reaction with the neutral reagent, between separate molecules in the continuum with no explicit water, each at 1 mol/L but for water, which is pure. Against eight measured equilibria, ωB97M-V's net reactions are 28 kJ/mol (109%) too favourable for the four in which HF replaces a borate's OH, and 6 (47%) off on average for the rest.", "smiles": "O + [GeH3][GeH3] >> [H][H] + [OH][GeH2][GeH3]", "free_energy_at_25_C_kJ_per_mol": {"ωB97M-V": 4.1, "PBE0-D3(BJ)": 9.6, "r²SCAN-D4": -0.1, "LC-ωPBE-D3(BJ)": 8.1, "CCSD(T)": 7.4, "ωB97M-V in C-PCM": 2.5}, "energy_without_thermal_terms_by_ωB97M-V_kJ_per_mol": 17.1}, "other_saddles_or_held_points": {"about": "These are the structures' own B3LYP-D4 energies, with no thermal terms, above the reactants' complex. None is on the paths above.", "list": [{"between": ["the products' complex", "an adduct"], "is_a_saddle": true, "energy_kJ_per_mol": 178.2, "changing_bonds_ang": ["Ge–H 1.77", "H–H 1.25", "O–H 1.06"]}]}, "starts_in_the_search": 9911, "series": ["Ge–H, with H or GeH₃ on the centre, in which what changes is the number of GeH₃ groups on the centre", "Ge(GeH₃)–H, with H or OH on the centre, in which what changes is the number of OH groups on the centre", "Ge(GeH₃)–H, with H or F on the centre, in which what changes is the number of F groups on the centre", "GeH₂(GeH₃)–H with each etchant"], "structures_ang": {"the separate cluster": ["Ge -0.333 -0.964 0.664", "Ge 0.333 0.964 -0.664", "H 0.904 -1.778 1.098", "H -1.261 -1.890 -0.148", "H -1.086 -0.516 1.933", "H -0.903 1.782 -1.091", "H 1.267 1.886 0.146", "H 1.079 0.516 -1.937"], "the reactants' complex": ["Ge -2.011 -0.228 0.727", "Ge -0.612 -1.464 2.292", "H 0.241 -2.522 1.561", "O 0.913 2.511 -1.129", "O -0.199 0.499 -2.651", "O 1.178 -1.337 -1.146", "O 2.071 0.650 0.536", "H -1.325 1.080 0.295", "H -3.361 0.132 1.383", "H -2.301 -1.066 -0.535", "H -1.475 -2.190 3.345", "H 0.346 -0.505 3.031", "H 1.559 2.987 -1.673", "H 0.489 1.859 -1.741", "H -1.140 0.435 -2.429", "H 0.229 -0.234 -2.140", "H 1.513 -0.698 -0.468", "H 0.617 -1.952 -0.649", "H 1.595 0.653 1.381", "H 1.674 1.390 0.011"], "saddle 1": ["Ge -1.591 -1.088 0.763", "Ge -0.222 0.855 1.321", "H 0.936 -0.264 2.121", "O 2.193 -1.350 0.523", "O 1.415 -0.615 -1.745", "O -1.394 2.149 0.198", "O -0.687 1.039 -2.086", "H -2.938 -0.717 0.101", "H -0.846 -2.046 -0.192", "H -1.901 -1.886 2.052", "H 0.942 1.399 0.472", "H -0.507 1.568 2.659", "H 1.624 -0.847 1.292", "H 3.118 -1.060 0.617", "H 1.844 -1.023 -0.425", "H 0.633 0.007 -1.818", "H -2.337 2.020 0.385", "H -0.455 1.739 -2.713", "H -1.005 1.516 -1.252", "H 1.178 -1.394 -2.271"], "the products' complex": ["Ge 0.309 -1.919 0.822", "Ge 1.031 0.204 1.779", "H -2.456 0.180 2.160", "O 0.894 1.518 0.504", "O 1.992 0.637 -1.827", "O -0.499 -0.282 -2.556", "O -1.618 1.347 -0.633", "H -1.168 -1.843 0.394", "H 1.168 -2.264 -0.410", "H 0.465 -3.043 1.866", "H 2.526 0.244 2.143", "H 0.173 0.653 2.982", "H -3.180 0.291 1.951", "H -0.030 1.545 0.149", "H 2.289 1.392 -2.357", "H 1.678 1.025 -0.969", "H 0.432 -0.002 -2.367", "H -0.536 -1.212 -2.287", "H -1.320 0.710 -1.328", "H -2.149 0.821 -0.016"]}, "run_times": ["search by a learned potential (OrbMol-v2) plus a model of solvation, 2 runs (12 to 20 atoms): 287 to 921 s each on 16 vCPUs (AMD EPYC).", "convergence of saddles, with the descents to their ends, by B3LYP-D4 in C-PCM water, in PySCF, 3 runs (20 atoms): 466 to 951 s each on 8 vCPUs (AMD EPYC, Intel Xeon).", "relaxation of the lowest candidates by B3LYP-D4 in C-PCM water, in PySCF, 2 runs (20 atoms): 221 to 300 s each on 8 vCPUs (AMD EPYC).", "vibrations by B3LYP-D4 in C-PCM water, in PySCF, 3 runs (20 atoms): 321 to 337 s each on 16 vCPUs (AMD EPYC).", "search by a learned potential (OrbMol-v2) plus a model of solvation, 4 runs (2 to 9 atoms): 10 to 26 s each on 4 vCPUs (AMD EPYC).", "relaxation of the lowest candidates by B3LYP-D4 in C-PCM water, in PySCF, 5 runs (2 to 12 atoms): 12 to 133 s each on 4 vCPUs (AMD EPYC).", "vibrations by B3LYP-D4 in C-PCM water, in PySCF, 5 runs (2 to 12 atoms): 4 to 235 s each on 4 vCPUs (AMD EPYC, Intel Xeon).", "def2-TZVPD single points in PySCF, in four functionals in SMD water, and in ωB97M-V also in C-PCM and a vacuum, 8 runs (2 to 20 atoms): 5 to 361 s each on 4 vCPUs (AMD EPYC, Intel Xeon)."]}